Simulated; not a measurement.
{"formula": "La2Te", "space_group": "Cmcm", "property": "band gap", "method": {"name": "HSE06, without phonons or spin–orbit coupling", "program": "dft", "known_error": "In our tests HSE06 closed several narrow gaps, of up to 0.3 eV, and an optical one of 0.75 eV. A zero can also be false where the real crystal has a lower symmetry."}, "notes": ["The calculation keeps the crystal's symmetry, so it could miss a gap that needs orbitals or charges to order, or atoms to pair."], "caution": "The crystal's structure or ground state is in some doubt; see the notes after the results.", "values": {"band_gap_eV": 0.0, "band_gap_with_spin_orbit_eV": null}, "structure": {"cell": {"a": 4.149, "b": 14.818, "c": 6.47}, "sites": [["La", "4a", 0, 0, 0], ["La", "4c", 0, 0.3046, 0.25], ["Te", "4c", 0, 0.6378, 0.25]], "relaxed_in": "r²SCAN+rVV10", "starting_structure": "a calculated one from the Alexandria database"}, "ground_state": {"method": "r²SCAN+rVV10", "program": "dft", "energy_above_hull_meV_per_atom": 34, "band_gap_eV": 0.0, "band_gap_with_spin_orbit_eV": 0.0, "magnetic_order": "none"}, "notes_on_the_results": {"notes": ["HSE06 with spin–orbit coupling wasn't run, since so plain a metal would have no gap with it either.", "The remaining notes are on the crystal's structure and ground state.", "The crystal lies 34 meV per atom above another structure of this formula, one from Alexandria in space group I4/mmm."]}, "run_times": {"this_property": ["HSE06 single point with band energies (6 atoms, 135 k-points, bands at 10 k-points): 33 s on 16 vCPUs (AMD EPYC)."]}}